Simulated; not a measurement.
{"formula": "CaAgBi", "space_group": "P6_3/mmc", "property": "electron–phonon coupling and superconductivity", "method": {"name": "An attempt at harmonic phonons and their coupling to the electrons by linear response in r²SCAN, without spin–orbit coupling", "program": "dft", "known_error": "In our tests, several metals that have been made had an imaginary phonon in PBEsol, and of the 48 that didn't, three had one in r²SCAN."}, "notes": ["The second relaxation and the linear response have no dispersion forces.", "The remaining notes are on the crystal's structure and ground state.", "A real form can lie above another if it is made at high pressure or temperature. DFT can also misrank two forms, as r²SCAN puts rutile above anatase, and hcp Co above bcc."], "caution": "The crystal's structure or ground state is in some doubt; see the notes after the results.", "structure": {"cell": {"a": 4.82, "c": 7.96}, "sites": [["Ca", "2a", 0, 0, 0], ["Ag", "2c", "1/3", "2/3", 0.25], ["Bi", "2d", "1/3", "2/3", 0.75]], "relaxed_in": "r²SCAN+rVV10", "starting_structure": "a calculated one from the Materials Project"}, "values": {"electron_phonon_coupling_lambda": null, "superconducting_temperature_K": null}, "ground_state": {"method": "r²SCAN+rVV10", "program": "dft", "energy_above_hull_meV_per_atom": 44, "magnetic_order": "none"}, "notes_on_the_results": {"notes": ["No value is given. In r²SCAN it has an imaginary harmonic phonon, of 6.7i meV at Γ. The crystal may distort, or be held by its atoms' own motion, or the functional may be wrong. In that phonon, Ag has 78% of the atoms' mean square displacement and Bi 22%. That displacement is 100% along c. Of the mean square motion between Ag and its nearest neighbours (Bi), nearly all is across the bonds. For the linear response, the crystal was first relaxed again in r²SCAN, where its volume is 2.4% larger. Spin–orbit coupling is left out, which may matter with Bi.", "The remaining notes are on the crystal's structure and ground state.", "The crystal lies 44 meV per atom above another structure of this formula, one from the Materials Project in space group P6_3mc.", "The ground state's bands, in r²SCAN+rVV10, touch or overlap only slightly, and that functional can close a real gap.", "Spin–orbit coupling takes the ground state's density of states at the Fermi level from 0.04 to 0.08 per eV per atom."]}, "run_times": {"this_property": ["r²SCAN single point, 2 runs (6 atoms): 5 s (75 k-points) and 8 s (600 k-points) on 4 vCPUs (AMD EPYC).", "r²SCAN relaxation (6 atoms, 320 k-points, 5 steps): 16 s on 4 vCPUs (AMD EPYC).", "r²SCAN DFPT electron–phonon coupling with its ground state, Boltzmann resistivity and Eliashberg equations, stopped early after an imaginary phonon (6 atoms, 144 k-points, 18-point q-mesh): 98 s on 16 vCPUs (AMD EPYC).", "Together these used 28 vCPU-minutes."]}}